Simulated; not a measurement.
{"formula": "Y2MgPt3Si4", "space_group": "P-4m2", "property": "plasma frequency and Fermi velocity", "method": {"name": "r²SCAN", "program": "The DFT code and BoltzTraP2 26.3.1", "known_error": "In our tests on 28 metals, its plasma frequencies missed the measured ones by 13% in the median and were mostly too high, most of all in the magnets Fe and FeSn, at 1.7 and 2.6 times the measured."}, "notes": ["BoltzTraP2 interpolated the bands from 288 irreducible k-points. The sums over the Fermi surface are at 300 K, without spin–orbit coupling. The plasma frequency is Drude's, unscreened. All electrons are taken to have one mean free path λ, which isn't calculated. Correlations that make electrons heavier are left out."], "structure": {"cell": {"a": 4.115, "c": 10.384}, "sites": [["Y", "2g", 0, 0.5, 0.2568], ["Mg", "1a", 0, 0, 0], ["Pt", "1b", 0.5, 0.5, 0], ["Pt", "2g", 0, 0.5, 0.621], ["Si", "1c", 0.5, 0.5, 0.5], ["Si", "1d", 0, 0, 0.5], ["Si", "2g", 0, 0.5, 0.8511]], "relaxed_in": "r²SCAN", "starting_structure": "a calculated one from the Alexandria database"}, "values": {"plasma_frequency_eV": 4.75, "rms_fermi_velocity_1e5_m_per_s": 7.54, "resistivity_times_mean_free_path_1e-16_ohm_m2": 16.8, "lowest_plasma_frequency_eV": 3.0, "highest_plasma_frequency_eV": 5.42, "resistivity_times_mean_free_path_along_best_axis_1e-16_ohm_m2": 13.0, "resistivity_times_mean_free_path_along_worst_axis_1e-16_ohm_m2": 39.5}, "ground_state": {"method": "r²SCAN", "program": "dft", "energy_above_hull_meV_per_atom": 15, "magnetic_order": "none"}, "notes_on_the_results": {"notes": ["The plasma frequency is 5.42 eV in the ab plane and 3.00 along c, with a root mean square of 4.75. On their own k-mesh, these sums have 0.27 states per eV and atom at the Fermi level.", "The resistivity times λ is 13.0 × 10⁻¹⁶ Ω m² in the ab plane and 39.5 along c, with a harmonic mean of 16.8."]}, "run_times": {"this_property": ["r²SCAN single point with band energies (10 atoms, 256 k-points, bands at 50 k-points): 18 s on 4 vCPUs (AMD EPYC).", "r²SCAN single point with band energies, 4 runs (10 atoms, 256 k-points): from 11 s (bands at 288 k-points) to 19 s (bands at 320 k-points) on 16 vCPUs (AMD EPYC), summing to 59 s.", "BoltzTraP2, band interpolation and Boltzmann transport, 3 runs (10 atoms, 5 bands): from 5 s (50 irreducible k-points) to 6 s (288 irreducible k-points) on 4 vCPUs (AMD EPYC), summing to 16 s.", "Together these used 18 vCPU-minutes."]}}